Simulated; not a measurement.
{"formula": "Rb2TlAsF6", "space_group": "R3", "property": "refractive index and optical absorption", "method": {"name": "r²SCAN by independent particles, moved to HSE06's gap, without excitons, local fields, phonons or spin–orbit coupling", "program": "dft", "known_error": "In our tests on 54 crystals with direct gaps over 1.2 eV, it missed the refractive index measured below the gap by 3% on average, while Abbe numbers were about a quarter too high, and absorption near the edge was often only half the measured."}, "notes": ["If p, d or f levels of Tl form a band edge, spin–orbit coupling mixes them, which can shrink the spread between polarisations.", "The onsets share the error of HSE06's gap. In our tests on ten halides of Tl or Pb, HSE06 without spin–orbit coupling missed the measured gap by 0.3 eV on average, either way.", "In our tests on five halides of Tl or Pb, HSE06's gap with the coupling was 0.4 to 1.0 eV narrower than the measured one.", "The remaining notes are on the crystal's structure and ground state.", "Without spin–orbit coupling, the gap in r²SCAN of a halide of Tl or Pb is typically about 10% too narrow.", "With spin–orbit coupling a gap in r²SCAN is usually too narrow, so it needn't be nearer the real one than the gap without."], "caution": "Some of these results are doubtful; see the notes after them.", "values": {"refractive_index_at_long_wavelengths": 1.62, "electronic_permittivity": 2.64, "refractive_index_at_589_nm": 1.65, "refractive_index_at_589_nm_by_polarisation": {"across c": 1.66, "along c": 1.63}, "birefringence_at_long_wavelengths": 0.03, "birefringence_at_589_nm": 0.035, "abbe_number": 33, "onset_of_direct_absorption_at_1_per_μm_eV": 5.6, "onset_above_band_gap_eV": 0.34, "onset_of_direct_absorption_at_10_per_μm_eV": 5.71, "direct_absorption_at_589_nm_per_μm": 0, "efficiency_of_an_ideal_solar_cell_0.5_μm_thick_by_direct_absorption_percent": 0.0}, "structure": {"cell": {"a": 6.772, "c": 14.969}, "sites": [["Rb", "3a", 0, 0, 0], ["Rb", "3a", 0, 0, 0.4942], ["Tl", "3a", 0, 0, 0.2506], ["As", "3a", 0, 0, 0.7452], ["F", "9b", 0.023, 0.4149, 0.0194], ["F", "9b", 0.0438, 0.8116, 0.8193]], "relaxed_in": "r²SCAN", "starting_structure": "a calculated one from the Open Quantum Materials Database"}, "ground_state": {"method": "r²SCAN", "program": "dft", "energy_above_hull_meV_per_atom": 59, "magnetic_order": "none"}, "notes_on_the_results": {"notes": ["Every transition is moved up by 0.75 eV, which makes the least direct gap 5.60 eV, as in HSE06. The band gap in HSE06 is 5.26 eV, and without phonons nothing is absorbed between the two.", "The transition across r²SCAN's least direct gap, at Γ, is allowed: its Kane energy 2|p|²/m is 4.28 eV, as a mean over polarisations (6.4 across c and 0.00 along c). That is summed over the 2 transitions within about 0.03 eV of the lowest.", "Some polarisation reaches 1 per μm at 5.60 eV, and at 5.71 eV all of them do, a spread of 0.11 eV. By axis, it is first reached at 5.60 eV across c and 5.71 eV along c.", "Up to 13 eV, the mean ε₂, smoothed by 0.1 eV, has peaks of 4.6 at 6.3 eV, 2.8 at 8.4 eV, 1.3 at 10.2 eV and 1.6 at 12.0 eV.", "Spin–orbit coupling, which is left out, narrows the least direct gap by 0.44 eV, and may move the onsets by as much."]}, "run_times": {"this_property": ["HSE06 single point with band energies (10 atoms, 3×3×3 k-mesh, bands at 2 k-points): 13 s on 16 vCPUs (Intel Xeon).", "r²SCAN single point with independent-particle optics (10 atoms, 80 k-points, 83 bands, k·p interpolation between the k-points): 40 s on 4 vCPUs (Intel Xeon).", "r²SCAN single point with independent-particle optics (10 atoms, 80 k-points, 1 k-point for the optics, 24 empty bands): 20 s on 4 vCPUs (Intel Xeon).", "Together these used 7.5 vCPU-minutes."]}}